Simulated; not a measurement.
{"formula": "HfZrO4", "space_group": "Cmmm", "property": "a dopant's or impurity's charge states, levels and formation energy", "of": {"defect": "Li on Hf's site"}, "series": ["Guests on Hf's site in HfZrO4 (Cmmm)", "Li on Hf's site in different crystals"], "results": {"r²SCAN": {"method": {"name": "r²SCAN supercell at one k-point, searched from several starting structures in PBEsol, corrected for its size, and set against HSE06's band edges, with the energies of the states that are stable or nearly so from a larger supercell of 144 atoms", "program": "VASP 6.6.1 for the supercells and the alignment of the band edges, and our DFT code for the host's permittivities, gap in HSE06 and competing phases, with our own scripts for the search, the relaxations and the size correction", "known_error": "As it's run here, against 16 measured levels of s and p elements on a site (12 in Si or Ge), this method was 0.09 eV off on average, or 7% of the gap (34% at worst), where guessing mid-gap is 31% off. That passed our mark. It gave no value for 2 more. The tests of the method as it's run here weren't blind: the calculation, and our rules for which values count, were refined after results on those cases had been seen, though nothing was fitted to them. Localised holes have come out as much as 0.8 eV too deep, which for Zn in Ga₂O₃ was 108% of the measured depth. Formation energies were checked only for 8 interstitial 3d metals in Si, and were 0.43 eV (16%) from measured ones on average, and mostly too low.", "formation_energies": "They are VASP's, all lowered by 0.14 eV, which is our DFT code's difference from it on single points at a charge of −3, each with its own elements. That is because VASP's PAW files here are lighter. At a charge of 0 the shifted energy still lies about 0.18 eV above our DFT code's."}, "values": {"host_band_gap_in_HSE06_eV": 5.3, "stable_charges": null, "transition_levels": [{"charges": "0/-1", "above_valence_band_eV": null, "below_conduction_band_eV": null}, {"charges": "-1/-2", "above_valence_band_eV": null, "below_conduction_band_eV": null}, {"charges": "-2/-3", "rests_on": "the carrier's orbital in the distorted cell without it, which avoids self-interaction", "above_valence_band_eV": 1.09, "below_conduction_band_eV": 4.21, "kind": "hole localised at the defect"}], "formation_energy_with_fermi_level_at_valence_band_top_eV": {"0": 5.32, "-1": null, "-2": 7.28, "-3": 8.36}, "formation_energy_with_fermi_level_in_mid_gap_eV": 0.42, "growth_for_these_energies": {"favours_the_defect": "most", "chemical_potentials_from_elements_at_0_K_eV": {"Li": -2.77, "Hf": -9.21}, "in_equilibrium_with": ["the phases into which the crystal would decompose, in its place", "O₂ gas at 1000 K and 1 bar", "solid Li₂HfO₃ from the Materials Project", "solid HfO₂ from the Materials Project"]}, "unpaired_electrons": {"0": 1, "-1": 0, "-2": 1, "-3": 0}}, "bader_charges": {"method": "Bader's partition of r²SCAN's density in our DFT code, on VASP's structures and spins, in units of e. They are usually much smaller than formal charges.", "by_the_cell's_charge": {"0": {"guest": 0.91, "atom_that_it_replaces": 2.75, "nearest_neighbours": [{"element": "O", "count": 4, "mean_charge": -1.09, "in_the_perfect_crystal": -1.37}]}, "−3": {"guest": 0.92, "atom_that_it_replaces": 2.75, "nearest_neighbours": [{"element": "O", "count": 6, "mean_charge": -1.32, "in_the_perfect_crystal": -1.37}]}}}, "second_code": {"method": "Our DFT code repeated the stable states in r²SCAN as single points on VASP's structures and spins, with its own PAW files and its own energies of the elements. It then searched each for a lower electronic state, with the spin free and the atoms held. The structures, the band edges, any change in a larger supercell and any hydrogen-like estimate are taken from the first calculation, so those aren't checked. For a localised carrier only the closed shell at its structure was repeated, since its energy is taken from that.", "levels_above_valence_band": {"(−2/−3)": {"VASP_eV": 1.09, "dft_eV": 1.1, "difference_as_percent_of_the_gap": 0.2}}, "formation_energy_from_the_elements_in_mid_gap": {"VASP_eV": 7.0, "dft_eV": 6.86, "difference_as_percent": -2.0}, "search_by_charge": {"0": "It found no state more than 0.05 eV lower.", "−3": "It found no state more than 0.05 eV lower."}}}, "HSE06": {"method": {"name": "HSE06 supercell at one k-point, with the atoms relaxed from where r²SCAN left them after a search in PBEsol, and from its own state with a further hole, and corrected for its size, with r²SCAN's changes of energy in a larger supercell of 144 atoms", "program": "Our DFT code, after the semilocal runs in VASP 6.6.1, with our own scripts for the search, the relaxations and the size correction", "known_error": "As it's run here, against 18 measured levels of s and p elements on a site (13 in Si or Ge), this method was 0.08 eV off on average, or 9% of the gap (36% at worst), and mostly too high, where guessing mid-gap is 32% off. That passed our mark. The tests of the method as it's run here weren't blind: the calculation, and our rules for which values count, were refined after results on those cases had been seen, though nothing was fitted to them. It usually binds a localised hole less deeply than the study in r²SCAN does."}, "values": {"host_band_gap_eV": 5.36, "stable_charges": null, "transition_levels": [{"charges": "+1/0", "above_valence_band_eV": 0.64, "below_conduction_band_eV": 4.71}, {"charges": "0/-3", "above_valence_band_eV": null, "below_conduction_band_eV": null}]}}, "DD-RSH-CAM": {"method": {"name": "DD-RSH-CAM supercell at one k-point, with the atoms relaxed from where r²SCAN left them after a search in PBEsol, and from its own state with a further hole, and corrected for its size, with r²SCAN's changes of energy in a larger supercell of 144 atoms", "program": "Our DFT code, after the semilocal runs in VASP 6.6.1, with our own scripts for the search, the relaxations and the size correction", "known_error": "As it's run here, against 16 measured levels of s and p elements on a site (13 in Si or Ge), this method was 0.10 eV off on average, or 10% of the gap (42% at worst), and mostly too high, where guessing mid-gap is 31% off. That passed our mark. It gave no value for 2 more. The tests of the method as it's run here weren't blind: the calculation, and our rules for which values count, were refined after results on those cases had been seen, though nothing was fitted to them. Localised holes have come out over 1 eV too deep, which for Li in MgO is over 150% of the measured depth."}, "values": {"host_band_gap_eV": 6.52, "stable_charges": null, "transition_levels": [{"charges": "+1/0", "above_valence_band_eV": 1.69, "below_conduction_band_eV": 4.83}, {"charges": "0/-3", "above_valence_band_eV": null, "below_conduction_band_eV": null}]}}}, "agreement": "This defect has no settled list of stable charges in r²SCAN, HSE06 or DD-RSH-CAM, so the functionals aren't compared on those, or on whether it has donor or acceptor levels. The one level that can be compared is (+1/0): HSE06 and DD-RSH-CAM put it 12% and 26% of the way up their gaps, and differ by 14% of the gap. Levels that aren't settled in r²SCAN, HSE06 and DD-RSH-CAM are left out of this comparison, and may differ more. These results aren't independent: the hybrids start from r²SCAN's structures and spins, from each other's, or from their own with a further hole, and try no other charge, and r²SCAN takes HSE06's band edges.", "formation_energy_from_the_elements_in_mid_gap": {"about": "The guest comes from its element at 0 K, and any atom that it replaces returns to its own, so no compound limits their chemical potentials. The Fermi level is in the middle of HSE06's gap, and each method has its own lowest charge there. The elements have r²SCAN's structures and magnetic orders in each method, but for weak moments and moves worth under 0.05 eV, and any change that r²SCAN found in a larger supercell is added in each, unless the notes on HSE06 say otherwise. Unless it's noted otherwise, the r²SCAN and rev-vdW-DF2 values are VASP's, shifted by our DFT code's difference from it on single points in r²SCAN. The HSE06 value comes from the same code and supercells as its levels, with no dispersion forces. The rev-vdW-DF2 value comes from single points in VASP on r²SCAN's structures and spins, at each charge within 0.5 eV of the lowest in r²SCAN. HSE06's and rev-vdW-DF2's formation energies haven't been checked against measurements. HSE06's value rests on elemental Hf, and a hybrid is poorly suited to a metal with partly filled d bands.", "r²SCAN": {"program": "VASP, shifted towards our DFT code", "charge": -3, "energy_eV": 6.86}, "HSE06": {"program": "our DFT code", "charge": -3, "energy_eV": 6.89, "by_charge_with_fermi_level_at_valence_band_top_eV": {"−3": 14.93}}, "rev-vdW-DF2": {"program": "VASP, shifted towards our DFT code", "charge": -3, "energy_eV": 6.17}, "agreement": {"on_the_sign": "they agree", "spread_eV": 0.72, "spread_as_percent_of_the_mean_size": 11}}, "explaining_quantities": {"about": "These are for the first supercell, and the charges that came out stable, except those whose energy is only an estimate. Each functional relaxes from the last one's structure, and stops once it's predicted to gain under 8 meV more (16 in r²SCAN, after its first step), so distances may be a few hundredths of an Å off its own minimum, or still the last one's. One k-point can split bonds that should be equal, by as much as 6% for a soft centre in a narrow gap, and so a splitting of that size doesn't show a real distortion. A guest's move off its site may be false too. Orbitals are Kohn–Sham ones at the supercell's one k-point, which misses the band edges, and count from that functional's own valence-band top with no correction for the cell's charge, so they aren't transition levels. The nearest atoms needn't all be bonded.", "host_band_edges_on_r²SCAN's_structure_with_the_mean_potentials_aligned": {"r²SCAN": {"valence_band_top_eV": 0.0, "conduction_band_bottom_eV": 4.17}, "HSE06": {"valence_band_top_eV": -0.7, "conduction_band_bottom_eV": 4.59}}, "host_static_permittivity_in_r²SCAN_principal_values": [27.3, 30.3, 32.2], "r²SCAN": {"moments_and_shares": "within VASP's atomic spheres", "nearest_atoms_of_the_replaced_atom_Å": {"O": [2.08, 2.08, 2.09, 2.09, 2.09, 2.09]}, "by_charge": {"0": {"is_settled": false, "nearest_atoms_Å": {"O": [1.88, 1.95, 2.14, 2.28, 2.35, 2.44]}, "guest_off_its_site_Å": 0.46, "largest_move_of_a_host_atom_Å": 1.26, "the_cell's_moment_μB": 1, "moment_on_the_guest_μB": 0.0, "highest_filled_orbital": {"eV": -0.04, "percent_on_the_guest": 0}, "lowest_empty_orbital": {"eV": 1.15, "percent_on_the_guest": 0}}, "-2": {"is_settled": false, "nearest_atoms_Å": {"O": [2.12, 2.13, 2.14, 2.18, 2.31, 2.33]}, "guest_off_its_site_Å": 0.1, "largest_move_of_a_host_atom_Å": 0.19, "percent_of_the_trapped_carrier_on_the_guest": 0}, "-3": {"is_settled": false, "no_atom_moved_in_this_functional": true, "nearest_atoms_Å": {"O": [2.14, 2.14, 2.2, 2.22, 2.31, 2.32]}, "guest_off_its_site_Å": 0.07, "largest_move_of_a_host_atom_Å": 0.18, "the_cell's_moment_μB": 0, "highest_filled_orbital": {"eV": -0.1, "percent_on_the_guest": 0}, "lowest_empty_orbital": {"eV": 4.35, "percent_on_the_guest": 0}}}}, "HSE06": {"moments_and_shares": "Hirshfeld's and Voronoi's, in our DFT code", "nearest_atoms_of_the_replaced_atom_Å": {"O": [2.09, 2.09, 2.1, 2.1, 2.1, 2.1]}, "by_charge": {"+1": {"is_settled": false, "nearest_atoms_Å": {"O": [1.87, 1.93, 1.95, 2.39, 2.51, 2.63]}, "guest_off_its_site_Å": 0.7, "largest_move_of_a_host_atom_Å": 1.24, "the_cell's_moment_μB": 2, "moment_on_the_guest_μB": 0.01, "highest_filled_orbital": {"eV": -0.04, "percent_on_the_guest": 0}, "lowest_empty_orbital": {"eV": 2.07, "percent_on_the_guest": 0}}, "0": {"is_settled": false, "nearest_atoms_Å": {"O": [1.87, 1.93, 2.12, 2.31, 2.42, 2.45]}, "guest_off_its_site_Å": 0.53, "largest_move_of_a_host_atom_Å": 1.27, "the_cell's_moment_μB": 1, "moment_on_the_guest_μB": 0.01, "highest_filled_orbital": {"eV": -0.03, "percent_on_the_guest": 0}, "lowest_empty_orbital": {"eV": 2.83, "percent_on_the_guest": 2}}, "-3": {"is_settled": false, "nearest_atoms_Å": {"O": [2.15, 2.15, 2.21, 2.22, 2.31, 2.32]}, "guest_off_its_site_Å": 0.07, "largest_move_of_a_host_atom_Å": 0.18, "the_cell's_moment_μB": 0, "highest_filled_orbital": {"eV": -0.13, "percent_on_the_guest": 0}, "lowest_empty_orbital": {"eV": 5.48, "percent_on_the_guest": 0}}}}, "DD-RSH-CAM": {"moments_and_shares": "Hirshfeld's and Voronoi's, in our DFT code", "nearest_atoms_of_the_replaced_atom_Å": {"O": [2.09, 2.09, 2.09, 2.09, 2.1, 2.1]}, "by_charge": {"+1": {"is_settled": false, "nearest_atoms_Å": {"O": [1.85, 1.92, 2.05, 2.39, 2.51, 2.53]}, "guest_off_its_site_Å": 0.66, "largest_move_of_a_host_atom_Å": 1.29, "the_cell's_moment_μB": 2, "moment_on_the_guest_μB": 0.01, "highest_filled_orbital": {"eV": -0.1, "percent_on_the_guest": 0}, "lowest_empty_orbital": {"eV": 3.97, "percent_on_the_guest": 0}}, "0": {"is_settled": false, "nearest_atoms_Å": {"O": [1.86, 1.93, 2.14, 2.34, 2.48, 2.49]}, "guest_off_its_site_Å": 0.57, "largest_move_of_a_host_atom_Å": 1.32, "the_cell's_moment_μB": 1, "moment_on_the_guest_μB": 0.01, "highest_filled_orbital": {"eV": -0.06, "percent_on_the_guest": 0}, "lowest_empty_orbital": {"eV": 4.58, "percent_on_the_guest": 2}}, "-3": {"is_settled": false, "nearest_atoms_Å": {"O": [2.18, 2.18, 2.22, 2.23, 2.32, 2.33]}, "guest_off_its_site_Å": 0.07, "largest_move_of_a_host_atom_Å": 0.19, "the_cell's_moment_μB": 0, "highest_filled_orbital": {"eV": -0.12, "percent_on_the_guest": 0}, "lowest_empty_orbital": {"eV": 6.65, "percent_on_the_guest": 0}}}}}, "structure": {"host": {"relaxed_in": "r²SCAN", "relaxed_by": "our DFT code", "cell": {"a": 6.855, "b": 6.871, "c": 3.238}, "sites": [["Hf", "2a", 0, 0, 0], ["Zr", "2c", 0.5, 0, 0.5], ["O", "4g", 0.3043, 0, 0], ["O", "4j", 0, 0.1935, 0.5]], "starting_structure": "a calculated one from the Materials Project"}, "defect_in_r²SCAN": {"supercell_vectors_Å": [[6.855, -6.871, 0.0], [-6.855, -6.871, 0.0], [0.0, 0.0, -9.715]], "the_16_nearest_atoms_from_the_guest_by_charge_Å": {"0, not settled": [["O", -1.85, 0.34, 0.14], ["O", 0.34, -1.07, -1.59], ["O", 0.29, -1.06, 1.84], ["O", 1.78, 1.12, 0.89], ["O", 0.31, 1.7, -1.59], ["O", 0.8, 1.59, 1.67], ["Hf", 0.34, 0.33, -3.0], ["O", -1.04, -3.13, 0.11], ["Zr", -3.02, 0.33, -1.47], ["Zr", 0.31, -3.07, -1.5], ["Hf", 0.32, 0.14, 3.43], ["Zr", 0.31, -3.05, 1.74], ["Zr", -3.08, 0.33, 1.7], ["O", 1.66, -3.16, 0.12], ["O", -1.75, 0.32, -3.13], ["O", -1.73, 0.38, 3.34]], "-2, not settled": [["O", 0.0, -1.35, -1.64], ["O", 2.13, 0.05, 0.1], ["O", -2.14, 0.05, 0.1], ["O", 0.0, 1.44, -1.64], ["O", 0.0, 1.42, 1.82], ["O", 0.0, -1.37, 1.88], ["Hf", 0.0, 0.05, -3.06], ["Hf", 0.0, -0.06, 3.37], ["Zr", 0.0, -3.32, -1.53], ["Zr", 3.35, 0.04, -1.49], ["Zr", -3.35, 0.04, -1.49], ["O", 1.35, -3.42, 0.09], ["O", -1.36, -3.42, 0.09], ["Zr", 0.0, 3.41, -1.52], ["O", 1.34, 3.48, 0.12], ["O", -1.35, 3.48, 0.12]], "-3, not settled": [["O", -2.14, -0.07, 0.01], ["O", 2.14, -0.07, 0.0], ["O", 0.0, 1.33, -1.75], ["O", 0.0, 1.34, 1.77], ["O", 0.0, -1.48, -1.78], ["O", 0.0, -1.48, 1.79], ["Hf", 0.0, -0.07, -3.18], ["Hf", 0.0, -0.06, 3.19], ["O", 1.36, 3.38, 0.0], ["O", -1.36, 3.38, 0.01], ["Zr", 0.0, 3.31, -1.61], ["Zr", 0.0, 3.31, 1.62], ["Zr", -3.36, -0.07, -1.57], ["Zr", 3.36, -0.07, -1.58], ["Zr", 3.35, -0.07, 1.59], ["Zr", -3.36, -0.07, 1.59]]}}}, "notes": {"on all the methods": ["Charges from +1 to −3 were calculated, in a supercell of 72 atoms whose images lie 9.7 Å apart. There, at one mean-value k-point, away from Γ, VASP relaxed 49 defect structures with PBEsol, and then, with r²SCAN, the best at each charge that the defect held. A relaxation stops, often at its first step in the second functional, once it is predicted to gain under 4 meV more in the first or 8 meV in the second (16 after its first step), and that gain is counted. One that runs out of steps may have up to 50 meV left. The size correction (after Kumagai and Oba) uses a static permittivity of 27 to 32 by axis. Of the structures in PBEsol, 28 began from random distortions, at charges of 0, −1 and −3, and 23 of these came to no usable end. Where PBEsol left other forms near the best there, the lowest few were relaxed in r²SCAN too. That stage found no clearly lower state that is counted.", "Only the nearest neighbours are listed, so longer bonds may be left out.", "Every value leaves out spin–orbit coupling, which in r²SCAN hardly changes the host's gap.", "The host was relaxed with its symmetry kept. On a coarser k-mesh that both codes took, VASP's gap with the supercell's PAW files differs from our DFT code's in HSE06 by −0.014 eV (−0.3%), and in DD-RSH-CAM by −0.007 eV (−0.1%).", "DD-RSH-CAM's share of exact exchange comes from the electronic permittivity in r²SCAN, and wasn't made self-consistent. Fitted to the screening in the random-phase approximation on r²SCAN's bands, its inverse range is 1.44 Å⁻¹.", "The search can still miss a lower structure. In 91 settled defects of a random sample, twelve further random starting structures at each charge that they held lowered the least energy at some Fermi level by over 0.1 eV in 11, in r²SCAN's first supercell. The median of those falls was 0.4 eV (17% of the gap), and the largest 1.9 eV. Counting unstable charges too, 27 of 424 states fell by over 0.1 eV. This record's values include no such further random structures.", "To scale any error here, 0.1 eV is 1.9% of this crystal's gap in HSE06. The tests and other runs of ours that the methods' notes cite mostly used earlier builds of the programs."], "on r²SCAN": ["Aligned by the mean electrostatic potential, HSE06's valence-band top lies 0.70 eV below r²SCAN's, and its conduction-band bottom 0.42 eV above r²SCAN's, whose gap is 4.17 eV with the supercell's settings. Unless it is said below, a deep level stays put while those edges move, so its depth changes by that edge's shift.", "With r²SCAN, VASP also relaxed the states that are stable or nearly so in a larger supercell, of 144 atoms whose images lie 13.7 Å apart, and corrected them likewise. That changed their energies by −0.02 eV at 0, −0.06 eV at −1, +0.02 eV at −2 with the hole trapped and +0.11 eV at −3. The results include those changes, while the structures and the relaxation that follows a capture are the first cell's. Any other charge takes the change of the nearest one that was repeated without a trapped carrier. Counting from the valence-band top, the first cell alone gave (0/−2) at 0.95 eV; (−2/−3) at 1.00 eV. Not all of that is settled. A still larger cell might move the formation energy by up to as much again, either way.", "At the level (−2/−3) the hole is localised on a single O (one with 1 Hf, 1 Li and 1 Zr neighbours). Its energy is taken from the orbital that it empties, in the distorted cell with that orbital filled, since r²SCAN would spread it out, and moves with the valence-band top from r²SCAN to HSE06.", "At a charge of −3, it has 6 O at 2.14 to 2.32 Å, where Hf had 6 O at 2.09 Å. At a charge of 0, with one unpaired electron and 85% of the atoms' spin on two O, it has 4 O at 1.88 to 2.28 Å, where Hf had 6 O at 2.09 Å (of which 2 O are now 2.35 to 2.44 Å away), and lies 0.5 Å off the site, and one O atom has moved 1.3 Å off its site, and two O have formed a bond of 1.35 Å. At a charge of −2 the defect has the localised hole. 79% of its orbital is on one O. The O's bond to Zr, of 1.98 Å, lengthens by 0.22 Å, its bond to Hf, of 2.00 Å, lengthens by 0.15 Å, and its bond to Li, of 2.22 Å, lengthens by 0.10 Å.", "These energies put the crystal 53 meV per atom above its competing phases of other formulas, so it is taken as level with them, which narrows the chemical potentials' range or fixes them.", "The following capture's numbers are only for information, and aren't settled, since the energy of one of its two charges isn't. At a charge of 0 the defect can capture an electron from the conduction-band bottom, which frees 3.98 eV. The atoms then move, by 3.5 amu^½ Å in mass-weighted distance, and give 1.61 eV to phonons, so the emission peaks at 2.37 eV. Of that relaxation, 0.36 eV is the correction for the cell's size, mostly for the ions' polarisation beyond it. The motion and its forces are only those within the cell. By the forces that set off that motion, the phonons' mean energy is 79 meV, and so the Huang–Rhys factor is 20. That makes the band 0.84 eV wide at half its height in the cold, and 0.88 eV at 300 K. The two states' parabolas cross 0.87 eV up, which is the classical barrier to capture without light. Any error in HSE06's gap passes into these energies. This capture is at the level (0/−1), 1.31 eV above the valence-band top and 3.98 eV below the conduction-band bottom. That isn't among the levels above, since the state at a charge of −1 misses being stable by 0.34 eV where it comes nearest. In that state, it has 6 O at 1.96 to 2.31 Å, where Hf had 6 O at 2.09 Å, and one O atom has moved 1.1 Å off its site, and two O have formed a bond of 1.49 Å.", "The closed shell at a charge of −1 came out unstable beside a stable open one, from whose structure it may not have been started. So a lower form or spin of it may have been missed, and its energy and levels aren't settled. By this method a hole also traps itself in the perfect crystal, by 0.34 eV, so no more than the rest of its depth binds it to the defect.", "These numbers aren't settled, and are only for information. The charges that came out stable are 0, −2 and −3. With the Fermi level at the valence-band top, the formation energy came out at 6.64 eV at a charge of −1. Counted from the valence-band top, the runs put the level (0/−2) at 0.98 eV.", "O₂ is taken as no richer than at 1000 K and 1 bar, and all else is at 0 K. With the Fermi level less than 2.51 eV below the conduction-band bottom its energy is below zero, so it would form until it had pushed the Fermi level back. No growth is in equilibrium with so unstable a crystal. ", "HSE06 often makes so wide a gap too narrow, by a few tenths of an eV or, in the widest, by over 2 eV, so levels may lie further from one edge or both than is given, and one just inside the true gap may be missed. The edges' error also passes into the formation energies of charged states, and of those with a shallow or localised carrier.", "The chemical potentials rest on energies at 0 K in r²SCAN, by our DFT code, of the elements, the host and any competing phases, each relaxed within its symmetry and searched for lower magnetic states in small cells. Those phases were picked from lists of known and predicted crystals by earlier calculations and learned potentials' estimates, so one may have been missed. Unmeasured cells that seem to be only the host with a little of the guest weren't counted.", "The potentials depend on a compound of which our lists have no measured structure. If it isn't really so stable, the defect would usually cost less.", "Between the charges 0 and −3 this Li's Bader charge changes by only 0.01 e, so the carriers that make that difference probably lie mostly on the host's atoms."], "on HSE06": ["Our DFT code then relaxed the perfect cell and six of the defect's structures in HSE06, on the same lattice. The perfect cell's atoms moved by up to 0.01 Å, which gained 0.09 eV, and the defect's structures were given the same moves beforehand. The valence-band top and the gap of 5.36 eV are HSE06's by our DFT code for the crystal's own cell, whose atoms were relaxed likewise, but on a k-mesh and with its symmetry kept. That widened the gap by 0.06 eV.", "The study in r²SCAN has these doubts. The closed shell at a charge of −1 came out unstable beside a stable open one, from whose structure it may not have been started. So a lower form or spin of it may have been missed, and its energy and levels aren't settled. By this method a hole also traps itself in the perfect crystal, by 0.34 eV, so no more than the rest of its depth binds it to the defect. But for a further hole, the hybrid started only from its structures, so a level beside a charge of −1 isn't settled here either.", "At each structure's end our DFT code searched for a lower electronic state, with the net spin free. The atoms were held in that search, so it can miss a state that is lower only once they have moved. For the states that count it found none more than 0.03 eV lower.", "At a charge of +1 the defect was also relaxed from this hybrid's state at a charge of 0, with a further hole put on another O nearby, which gave the state that counts, whose gain on relaxing is from there. It takes the larger supercell's change at 0, whatever is said of its own charge.", "With r²SCAN, VASP also relaxed the states that are stable or nearly so in a larger supercell, of 144 atoms whose images lie 13.7 Å apart, and corrected them likewise. That changed their energies by −0.02 eV at 0, −0.06 eV at −1, +0.02 eV at −2 and +0.11 eV at −3. HSE06 wasn't run in that cell, and its energies at those charges are given the same changes. Any other charge takes the change of the nearest one that was repeated without a trapped carrier. Where its own hole is spread and not trapped, that state takes the change of the one without it.", "As the Fermi level rises through the gap, the defect's charge seems to go from +1 to 0, then −3. (+1/0) lies 0.64 eV above the valence-band top and 4.71 eV below the conduction-band bottom. (0/−3) isn't settled, and came out 1.18 eV above the valence-band top and 4.18 eV below the conduction-band bottom. It takes more than one electron at once (negative U), and there the charge −1 lies 0.32 eV higher and −2 lies 0.28 eV higher.", "Counting from the valence-band top, the study from r²SCAN's energies, in HSE06's gap of 5.30 eV on r²SCAN's structure, has (0/−2) at 0.98 eV; (−2/−3) at 1.09 eV. That study's energy at a charge of −2 isn't plain r²SCAN's, whose self-interaction tends to spread a carrier. The trapped hole's energy is taken from its orbital, as calculated in the same structure without that carrier. Not all of that study's levels are settled.", "At a charge of −3, it has 6 O at 2.15 to 2.32 Å, where Hf had 6 O at 2.10 Å. At a charge of 0, with one unpaired electron and 90% of the atoms' spin on two O, it has 3 O at 1.87 to 2.12 Å, where Hf had 6 O at 2.10 Å (of which 3 O are now 2.31 to 2.45 Å away), and lies 0.5 Å off the site, and one O atom has moved 1.3 Å off its site, and two O have formed a bond of 1.30 Å. At a charge of +1, with two unpaired electrons and 88% of the atoms' spin on three O, it has 3 O at 1.87 to 1.95 Å, where Hf had 6 O at 2.10 Å (of which 3 O are now 2.39 to 2.63 Å away), and lies 0.7 Å off the site, and one O atom has moved 1.2 Å off its site, and two O have formed a bond of 1.30 Å.", "The defect's own relaxation in HSE06 gained 0.25 eV at +1, 0.09 eV at 0, 0.05 eV at −1, 0.01 eV at −2 and 0.01 eV at −3. With self-interaction taken out, the study in r²SCAN traps a hole 1.09 eV from the valence-band top, at a charge of −2. Methods can differ by half an eV or more on such a carrier, even on one structure.", "The following capture's numbers are only for information, and aren't settled, since one of its two states isn't counted as stable. At a charge of 0 the defect can capture an electron from the conduction-band bottom, which frees 3.86 eV. The atoms then move, by 3.5 amu^½ Å in mass-weighted distance, and give 1.80 eV to phonons, so the emission peaks at 2.06 eV. Of that relaxation, 0.37 eV is the correction for the cell's size, mostly for the ions' polarisation beyond it. The motion and its forces are only those within the cell. By the forces that set off that motion, the phonons' mean energy is 94 meV, and so the Huang–Rhys factor is 19. That makes the band 0.97 eV wide at half its height in the cold, and 0.99 eV at 300 K. The two states' parabolas cross 0.59 eV up, which is the classical barrier to capture without light. Any error in HSE06's gap passes into these energies. This capture is at the level (0/−1), 1.50 eV above the valence-band top and 3.86 eV below the conduction-band bottom. That isn't among the levels above, since the state at a charge of −1 misses being stable by 0.32 eV where it comes nearest. In that state, it has 6 O at 1.97 to 2.29 Å, where Hf had 6 O at 2.10 Å, and lies 0.3 Å off the site, and one O atom has moved 1.1 Å off its site, and two O have formed a bond of 1.46 Å.", "HSE06 often makes so wide a gap too narrow, by a few tenths of an eV or, in the widest, by over 2 eV, so levels may lie further from one edge or both than is given, and one just inside the true gap may be missed.", "The search can miss holes that are trapped on separate anions, and the hybrid was given a further start for them only where its notes say so, on one choice of atoms. So a state with several holes may lie lower than any here, by some tenths of an eV or more, which would move or add levels on the valence band's side.", "A further hole began with its spin parallel to the others. "], "on DD-RSH-CAM": ["Our DFT code then relaxed the perfect cell and six of the defect's structures in DD-RSH-CAM, on the same lattice. The perfect cell's atoms moved by up to 0.02 Å, which gained 0.13 eV, and the defect's structures were given the same moves beforehand. The valence-band top and the gap of 6.52 eV are DD-RSH-CAM's by our DFT code for the crystal's own cell, whose atoms were relaxed likewise, but on a k-mesh and with its symmetry kept. That widened the gap by 0.09 eV. DD-RSH-CAM's share of exact exchange falls from 100% at short range to 22% at long range, which is the inverse of the crystal's electronic permittivity, and is half way between at 0.3 Å. Where a band edge is made of d levels whose shell isn't full, DD-RSH-CAM's gap can be far too wide: by 1 to 3 eV in the monoxides from MnO to NiO (Liu et al., 2020, J. Phys.: Condens. Matter 32, 015502). In our tests it is 0.7 eV too wide in TiO₂, whose shell is empty, and in LiCoO₂, whose cobalt has no moment, it is 6.5 eV where HSE06 gives 4.2.", "The study in r²SCAN has these doubts. The closed shell at a charge of −1 came out unstable beside a stable open one, from whose structure it may not have been started. So a lower form or spin of it may have been missed, and its energy and levels aren't settled. By this method a hole also traps itself in the perfect crystal, by 0.34 eV, so no more than the rest of its depth binds it to the defect. But for a further hole, the hybrid started only from its structures, so a level beside a charge of −1 isn't settled here either.", "At each structure's end our DFT code searched for a lower electronic state, with the net spin free. The atoms were held in that search, so it can miss a state that is lower only once they have moved. For the states that count it found none more than 0.03 eV lower.", "At a charge of +1 the defect was also relaxed from this hybrid's state at a charge of 0, with a further hole put on another O nearby, which gave the state that counts, whose gain on relaxing is from there. It takes the larger supercell's change at 0, whatever is said of its own charge.", "With r²SCAN, VASP also relaxed the states that are stable or nearly so in a larger supercell, of 144 atoms whose images lie 13.7 Å apart, and corrected them likewise. That changed their energies by −0.02 eV at 0, −0.06 eV at −1, +0.02 eV at −2 and +0.11 eV at −3. DD-RSH-CAM wasn't run in that cell, and its energies at those charges are given the same changes. Any other charge takes the change of the nearest one that was repeated without a trapped carrier. Where its own hole is spread and not trapped, that state takes the change of the one without it.", "As the Fermi level rises through the gap, the defect's charge seems to go from +1 to 0, then −3. (+1/0) lies 1.69 eV above the valence-band top and 4.83 eV below the conduction-band bottom. (0/−3) isn't settled, and came out 2.01 eV above the valence-band top and 4.51 eV below the conduction-band bottom. It takes more than one electron at once (negative U), and there the charge −1 lies 0.41 eV higher and −2 lies 0.05 eV higher.", "Counting from the valence-band top, the study from r²SCAN's energies, in HSE06's gap of 5.3 eV, has (0/−2) at 0.98 eV; (−2/−3) at 1.09 eV. That puts (0/−2) 4.32 eV and (−2/−3) 4.21 eV below HSE06's conduction-band bottom. That study's energy at a charge of −2 isn't plain r²SCAN's, whose self-interaction tends to spread a carrier. The trapped hole's energy is taken from its orbital, as calculated in the same structure without that carrier. Not all of that study's levels are settled.", "At a charge of −3, it has 6 O at 2.18 to 2.33 Å, where Hf had 6 O at 2.10 Å. At a charge of 0, with one unpaired electron and 93% of the atoms' spin on two O, it has 3 O at 1.86 to 2.14 Å, where Hf had 6 O at 2.10 Å (of which 3 O are now 2.34 to 2.49 Å away), and lies 0.6 Å off the site, and one O atom has moved 1.3 Å off its site, and two O have formed a bond of 1.28 Å. At a charge of +1, with two unpaired electrons and 91% of the atoms' spin on three O, it has 3 O at 1.85 to 2.05 Å, where Hf had 6 O at 2.10 Å (of which 3 O are now 2.39 to 2.53 Å away), and lies 0.7 Å off the site, and one O atom has moved 1.3 Å off its site, and two O have formed a bond of 1.29 Å.", "The defect's own relaxation in DD-RSH-CAM gained 0.28 eV at +1, 0.19 eV at 0, 0.10 eV at −1, 0.04 eV at −2 and 0.02 eV at −3. With self-interaction taken out, the study in r²SCAN traps a hole 1.09 eV from the valence-band top, at a charge of −2. Methods can differ by half an eV or more on such a carrier, even on one structure.", "The following capture's numbers are only for information, and aren't settled, since one of its two states isn't counted as stable. At a charge of 0 the defect can capture an electron from the conduction-band bottom, which frees 4.10 eV. The atoms then move, by 3.5 amu^½ Å in mass-weighted distance, and give 1.95 eV to phonons, so the emission peaks at 2.15 eV. Of that relaxation, 0.38 eV is the correction for the cell's size, mostly for the ions' polarisation beyond it. The motion and its forces are only those within the cell. By the forces that set off that motion, the phonons' mean energy is 98 meV, and so the Huang–Rhys factor is 20. That makes the band 1.03 eV wide at half its height in the cold, and 1.05 eV at 300 K. The two states' parabolas cross 0.59 eV up, which is the classical barrier to capture without light. Any error in DD-RSH-CAM's gap passes into these energies. This capture is at the level (0/−1), 2.42 eV above the valence-band top and 4.10 eV below the conduction-band bottom. That isn't among the levels above, since the state at a charge of −1 misses being stable by 0.41 eV where it comes nearest. In that state, it has 6 O at 1.98 to 2.32 Å, where Hf had 6 O at 2.10 Å, and lies 0.3 Å off the site, and one O atom has moved 1.2 Å off its site, and two O have formed a bond of 1.44 Å.", "The search can miss holes that are trapped on separate anions, and the hybrid was given a further start for them only where its notes say so, on one choice of atoms. So a state with several holes may lie lower than any here, by some tenths of an eV or more, which would move or add levels on the valence band's side.", "A further hole began with its spin parallel to the others. "]}, "run_times": ["HSE06 single point, with a search for lower states, in our DFT code, 2 runs (72 atoms): 209 to 1,085 s each on 8 vCPUs (AMD EPYC, Intel Xeon).", "HSE06 relaxation, with a search for lower states, in our DFT code, 8 runs (72 atoms): 541 to 4,490 s each on 8 vCPUs (AMD EPYC, Intel Xeon).", "HSE06 band edges of the host in our DFT code (6 atoms): 9 s on 16 vCPUs (AMD EPYC).", "HSE06 relaxation of the host's own cell in our DFT code (6 atoms): 38 s on 8 vCPUs (Intel Xeon).", "HSE06 band edges of the host in our DFT code (6 atoms): 15 s on 8 vCPUs (AMD EPYC).", "DD-RSH-CAM single point, with a search for lower states, in our DFT code, 2 runs (72 atoms): 401 to 1,540 s each on 8 vCPUs (AMD EPYC, Intel Xeon).", "DD-RSH-CAM relaxation, with a search for lower states, in our DFT code, 7 runs (72 atoms): 742 to 4,130 s each on 8 vCPUs (AMD EPYC, Intel Xeon).", "DD-RSH-CAM band edges of the host in our DFT code (6 atoms): 15 s on 16 vCPUs (AMD EPYC).", "DD-RSH-CAM relaxation of the host's own cell in our DFT code (6 atoms): 37 s on 8 vCPUs (AMD EPYC).", "DD-RSH-CAM band edges of the host in our DFT code (6 atoms): 45 s on 8 vCPUs (Intel Xeon).", "HSE06 single point of a reference in our DFT code, 2 runs (1 to 2 atoms): 10 to 61 s each on 8 vCPUs (AMD EPYC).", "r²SCAN single point, with a search for lower states, in our DFT code, 4 runs (72 atoms): 45 to 184 s each on 8 vCPUs (AMD EPYC, Intel Xeon).", "r²SCAN single point of a reference in our DFT code, 2 runs (1 to 2 atoms): 3 to 7 s each on 8 vCPUs (AMD EPYC)."]}